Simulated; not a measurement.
{"film": "amorphous InGaZnO₄", "defect": "one added H", "method": "Plane-wave PAW DFT in VASP 6.6.1, with the potentials In_d, Ga_d_GW, Zn, O and H, at 450 eV, in a periodic amorphous cell of about 72 metal atoms, made self-consistent at the one k-point (¼, ¼, ¼). Each run begins with a rough one in PBEsol, which in a charged cell gives a BRMIX warning, as it starts from neutral atoms. Every run is a single point at a structure that r²SCAN relaxed in our DFT code, in a cell that a learned potential had quenched. A defect's structure is a minimum from a search about one site. It needn't be the lowest there, nor its charge the stable one. The cell has one defect for about 100 O, and a uniform background cancels any charge. Its O are matched to the perfect film's by the least movement, which also names any vacant site, and a distance from the defect is from the nearest of that site and its H. The O K edge is the absorption of X-rays by one O's 1s electron, in the dipole approximation, as the mean of three polarisations. The cell is made self-consistent, without spin, with a whole 1s electron or half of one taken from that O and from the cell, in the meta-GGA r²SCAN or LAK. With that density held, the empty levels are found at four special k-points. A line's energy is its level, plus the cost in total energy of the whole hole in the same functional, plus one constant for each method, which puts crystalline ZnO's highest peak at 537.6 eV, the median of seven published spectra, which span 1.1 eV. Lines are Gaussians, 1 eV wide at half height, and there are no vibrations or excitations of a second electron. Everything is for 528 to 548 eV. The edge is where the cross-section first reaches 0.25 Mb, the mean energy is weighted by it, and a peak is a maximum that stands out by 3% of the highest. An initial-state shift is the depth of r²SCAN's 1s level with no hole, less the mean in the perfect cell. For that, the levels of the half of the atoms that lie furthest from the defect are aligned with the perfect cell's. The O is the hydroxyl's, or at a vacancy the one within 4 Å whose level the vacancy changes most, up or down. It's compared with the O at the same site of the perfect film. A film's spectrum would be the mean over all its O. The initial-state shifts aren't corrected for the charged defect's periodic images or background. In, Ga and Zn count as bonded to O within 2.65, 2.35 and 2.5 Å, and to H within 2.45, 2.2 and 2.25, and H to O within 1.3.", "film's_making": "The film is modelled by 8 cubic, periodic and stoichiometric cells of 168 atoms, with no surface and no hydrogen of their own. A learned potential cooled each from a melt, at 10 K/ps from 1,900 to 700 K, at no pressure. r²SCAN relaxed the cells to zero pressure, though a cube keeps a shear stress of about 1 GPa, and aged them: it put a vacancy (neutral, and +2) or a proton at each O, or a hydride beside each metal atom, relaxed, undid that and relaxed again, and kept any form that was over 0.04 eV lower with no O–O or metal–metal bond. A wider search can still find lower ones. A sputtered or ALD film isn't made so, and its structure may differ.", "known_errors": "At three sites in r²SCAN with a whole hole, a 3×3×3 mesh in place of the four k-points changed the cross-section by 1% on average, and moved the edge and peaks by at most 0.1 eV, though a faint peak can come or go. No larger cell was tried, and no second code has repeated a spectrum.", "lab_check": "Six measured peaks of crystalline β-Ga₂O₃, In₂O₃ and Mg(OH)₂ were compared with our nearest ones. On the scale that we had fixed beforehand, from the highest peaks of ZnO and MgO, r²SCAN's with a whole hole were 1.0 eV off on average, or 30% of the peaks' spacing, which misses our bar of 15%. That matched different peaks of MgO, so after seeing the spectra we set the scale here on ZnO alone. On it the miss is 0.5 eV (15%) with a whole hole in either functional, which is no fresh test. Half a hole does as well on the oxides, but gives no separate first peak in the hydroxide. The heights weren't checked, and we found no measured spectrum of a film like these or of a defect.", "series": "O K edges: added H atoms in amorphous InGaZnO₄", "cell": {"name": "cell 2, site 83", "atoms_with_no_defect": "In24 Ga24 Zn24 O96", "side_Å": 12.93, "film's_density_g/cm³": 5.84}, "charge": "+1", "hydrogen_is": "a hydroxyl", "atoms_within_4_Å_of_the_defect_or_described_below,_by_their_numbers_in_this_cell,_xyz_in_Å": "H 168: 0.00 0.00 0.00; O 130: -0.12 0.98 -0.02; O 104: 0.56 -1.64 0.51; Zn 50: -0.85 1.71 -1.65; In 12: 0.65 1.74 1.76; O 78: 0.17 -1.63 -2.14; O 83: -2.39 -0.56 1.17; Ga 28: 1.84 -1.44 1.82; In 2: -1.21 -2.32 1.42; O 149: 2.13 0.32 2.20; In 5: 1.89 -2.29 -1.21; O 111: -2.58 0.94 -2.00; O 105: -0.76 0.86 3.28; Zn 63: -3.51 0.70 0.01; Ga 42: -2.46 0.53 2.61; O 126: 0.57 2.42 -2.69; O 125: 0.08 -1.88 3.22; O 115: 3.26 -1.82 0.33; Zn 64: 0.83 -0.70 -3.64; In 23: -1.10 -3.20 -1.85; O 154: 1.66 3.41 0.76", "about_this_form": ["The film doesn't go back once this defect is undone, so its changes include a lasting rearrangement."], "O": "atom 130", "is": "a hydroxyl's O", "neighbours_(and_how_many_O_each_metal_has)": "Zn at 1.93 Å (4 O), In at 2.08 Å (6 O); H at 0.986 Å", "from_the_defect_Å": 0.99, "in_the_perfect_film": "Zn at 1.87 Å (4 O), In at 2.07 Å (6 O), In at 2.18 Å (5 O), In at 2.60 Å (6 O)", "moved_from_there_Å": 0.72, "initial-state_shift_in_r²SCAN_eV": 0.14, "of_which_the_change_from_the_perfect_film_eV": 0.55, "absorption_in_the_perfect_film": {"cross-section_in_Mb_at_every_0.5_eV_from_528_eV": {"r²SCAN, whole hole": "0.00 0.00 0.00 0.00 0.00 0.02 0.06 0.16 0.37 0.72 1.02 1.07 0.90 0.66 0.53 0.52 0.58 0.66 0.69 0.67 0.70 0.75 0.73 0.69 0.63 0.59 0.54 0.48 0.42 0.41 0.40 0.36 0.31 0.31 0.31 0.31 0.34 0.38 0.39 0.37 0.37", "r²SCAN, half a hole": "0.00 0.00 0.00 0.00 0.02 0.04 0.10 0.21 0.40 0.69 1.02 1.13 0.93 0.74 0.66 0.65 0.70 0.76 0.76 0.73 0.78 0.81 0.84 0.89 0.86 0.77 0.69 0.59 0.54 0.54 0.50 0.43 0.40 0.38 0.37 0.38 0.41 0.43 0.41 0.40 0.43", "LAK, whole hole": "0.00 0.00 0.00 0.00 0.01 0.02 0.07 0.18 0.41 0.74 1.02 1.05 0.87 0.63 0.51 0.51 0.58 0.64 0.64 0.60 0.64 0.70 0.70 0.67 0.63 0.58 0.52 0.46 0.42 0.41 0.40 0.35 0.31 0.31 0.32 0.31 0.33 0.37 0.37 0.36 0.36"}, "peaks_in_eV_(and_Mb)": {"r²SCAN, whole hole": "533.3 (1.09), 538.5 (0.75)", "r²SCAN, half a hole": "533.4 (1.13), 536.7 (0.77), 539.6 (0.89)", "LAK, whole hole": "533.3 (1.07), 536.7 (0.64), 538.6 (0.71)"}, "edge_eV": {"r²SCAN, whole hole": 531.76, "r²SCAN, half a hole": 531.64, "LAK, whole hole": 531.69}, "mean_energy_eV": {"r²SCAN, whole hole": 538.51, "r²SCAN, half a hole": 538.69, "LAK, whole hole": 538.48}}, "absorption_with_the_defect": {"cross-section_in_Mb_at_every_0.5_eV_from_528_eV": {"r²SCAN, whole hole": "0.00 0.00 0.00 0.00 0.00 0.00 0.00 0.01 0.02 0.08 0.19 0.35 0.49 0.55 0.56 0.60 0.65 0.81 0.96 1.01 1.17 1.43 1.53 1.28 0.89 0.66 0.58 0.55 0.53 0.51 0.45 0.38 0.32 0.31 0.32 0.31 0.32 0.34 0.33 0.32 0.35", "r²SCAN, half a hole": "0.00 0.00 0.00 0.00 0.00 0.00 0.01 0.02 0.05 0.11 0.20 0.31 0.44 0.49 0.53 0.53 0.54 0.59 0.63 0.67 0.72 0.90 1.15 1.36 1.44 1.41 1.27 1.02 0.87 0.80 0.69 0.56 0.47 0.41 0.38 0.39 0.42 0.39 0.37 0.40 0.43", "LAK, whole hole": "0.00 0.00 0.00 0.00 0.00 0.00 0.00 0.00 0.02 0.06 0.16 0.32 0.50 0.61 0.61 0.64 0.67 0.81 0.97 1.02 1.15 1.34 1.41 1.23 0.89 0.66 0.58 0.55 0.52 0.50 0.44 0.37 0.32 0.31 0.32 0.31 0.32 0.34 0.33 0.32 0.34"}, "peaks_in_eV_(and_Mb)": {"r²SCAN, whole hole": "538.9 (1.54)", "r²SCAN, half a hole": "540.0 (1.44)", "LAK, whole hole": "538.9 (1.41)"}, "edge_eV": {"r²SCAN, whole hole": 533.2, "r²SCAN, half a hole": 533.25, "LAK, whole hole": 533.29}, "mean_energy_eV": {"r²SCAN, whole hole": 539.46, "r²SCAN, half a hole": 540.19, "LAK, whole hole": 539.44}}, "change_from_the_perfect_film_eV": {"edge": {"r²SCAN, whole hole": 1.44, "r²SCAN, half a hole": 1.61, "LAK, whole hole": 1.6}, "mean energy": {"r²SCAN, whole hole": 0.94, "r²SCAN, half a hole": 1.51, "LAK, whole hole": 0.95}}, "run_times": ["r²SCAN ground state, with core levels and field gradients, in VASP, 2 runs (168 to 169 atoms): 908 to 1,333 s each on 16 vCPUs (AMD EPYC).", "r²SCAN single point with a core hole, and its absorption at that density, in VASP, 2 runs (168 to 169 atoms): 2,231 to 2,398 s each on 16 vCPUs (AMD EPYC, Intel Xeon).", "r²SCAN single point with half a core hole, and its absorption at that density, in VASP, 2 runs (168 to 169 atoms): 1,472 to 2,538 s each on 16 vCPUs (Intel Xeon).", "LAK single point with a core hole, and its absorption at that density, in VASP, 2 runs (168 to 169 atoms): 2,322 to 2,420 s each on 16 vCPUs (AMD EPYC, Intel Xeon).", "LAK ground state, with core levels and field gradients, in VASP, 2 runs (168 to 169 atoms): 508 to 942 s each on 16 vCPUs (AMD EPYC, Intel Xeon)."]}